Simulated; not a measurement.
{"formula": "Ca2PaP3", "space_group": "C2/m", "property": "orbital make-up of the electronic states", "method": {"name": "r²SCAN, with Löwdin's projections of the states", "program": "our DFT code", "known_error": "In our tests on 61 crystals, our DFT code and VASP agreed within 0.05 eV on a centre and 1 point on a share nine times in ten, but another choice of orbitals often changes a share by 10 to 60% of itself, and typically moves a centre by 0.1 eV, or by 0.3 for an early metal's d and 0.7 for a metal's p."}, "notes": ["Our DFT code projects the states on free atoms' orbitals, made orthogonal by Löwdin's method, and our own script averages over energy, so counts and shares are approximate.", "A shell's centre is the mean energy of the middle 80% of its filled states, over all its element's atoms, and its marks are the means around their 10% and 90% points. Its count includes its share of the bonds, so a formally empty shell has one too.", "Energies are from the valence-band top, and states are counted down to −12 eV, or −17 for Pa 6d and P 3p. A shell may have gaps between its marks, so its centre is a mean and needn't be a level. Weight in a distant band can pull a mark far out, and the centre too.", "In reality the 5f states of Pa are much changed by spin–orbit coupling and by correlation, which are left out, so their figures are only a rough guide.", "The shares of the highest filled and the lowest empty state are means over any states that are degenerate with them. Those within 0.3 eV can differ, since a flatter band nearby can outweigh that state.", "The rest of the states lies in shells that aren't named, such as most elements' outer s, or in no orbital, as between the atoms. Most metals' empty p shells aren't projected on, so their neighbours' counts and shares take in part of that weight.", "The empty d shell of Ca is projected on for the shares, and not for the counts.", "The d shells of Ca and Pa are wide enough to take in part of the neighbours' states, so their weight in the filled states can be too high.", "The remaining notes are on the crystal's structure and ground state.", "Few compounds of Pa have been made, so a missing competing phase is likelier than usual.", "The gap in r²SCAN is typically 20 to 30% too narrow, by our tests."], "values": {"filled_shells": {"Pa 6d": {"electrons_per_atom": 3.0, "centre_eV": null, "lower_mark_eV": null, "upper_mark_eV": -0.9}, "Pa 5f": {"electrons_per_atom": 1.6, "centre_eV": -0.58, "lower_mark_eV": -2.5, "upper_mark_eV": -0.1}, "P 3p": {"electrons_per_atom": 4.2, "centre_eV": -1.19, "lower_mark_eV": -2.5, "upper_mark_eV": -0.3}}, "shares_within_0.3_eV_of_the_valence_band_top_percent": {"P 3p": 63, "Pa 5f": 24, "Ca 3d": 9, "Pa 6d": 2, "the rest": 2}, "shares_within_0.3_eV_of_the_conduction_band_bottom_percent": {"Pa 5f": 49, "Ca 3d": 23, "Pa 6d": 20, "P 3p": 3, "the rest": 4}, "shares_of_the_highest_filled_state_percent": {"P 3p": 53, "Pa 5f": 44, "Ca 3d": 1, "the rest": 1}, "shares_of_the_lowest_empty_state_percent": {"Pa 6d": 40, "Ca 3d": 40, "Pa 5f": 10, "P 3p": 4, "the rest": 6}}, "structure": {"cell": {"a": 7.106, "b": 12.304, "c": 7.058, "beta": 109.64}, "sites": [["Ca", "2a", 0, 0, 0], ["Ca", "2d", 0, 0.5, 0.5], ["Ca", "4g", 0, 0.3373, 0], ["Pa", "4h", 0, 0.1675, 0.5], ["P", "4i", 0.2265, 0, 0.7319], ["P", "8j", 0.2473, 0.1757, 0.27]], "relaxed_in": "r²SCAN", "starting_structure": "a calculated one from the Alexandria database"}, "ground_state": {"method": "r²SCAN", "program": "our DFT code", "energy_above_hull_meV_per_atom": 0, "magnetic_order": "none"}, "notes_on_the_results": {"notes": ["Part of Pa 6d lies far down, among the s bands, which pull its lower mark down to −8.8 eV, and can pull its centre too, which comes out at −2.88 eV, so neither is given as a value."]}, "run_times": {"this_property": ["Our DFT code, r²SCAN single point with density of states, 2 runs (12 atoms, 100 k-points, 900-point k-mesh for the density of states): 24 to 60 s each on 16 vCPUs.", "Of these, the runs added for the analysis of the shells (methods run: r²SCAN) used 16 vCPU-minutes.", "Of these, the runs added for the analysis of the band edges (methods run: r²SCAN) used 6.4 vCPU-minutes.", "A calculation may also rest on runs that weren't added for it."]}}